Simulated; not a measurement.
{"formula": "Ge0.733Ru0.267Te", "space_group": "R3m", "property": "random alloy", "of": {"alloy": "Ge1-xRuxTe", "x": 0.267}, "method": {"name": "r²SCAN+rVV10 on a special quasirandom cell of 60 atoms, at 0 K and without the entropy of mixing", "program": "Our DFT code, and icet 4.0 for the arrangement", "known_error": "We have no test on such alloys, and in our tests on eight alloys of two metals, the mixing energy missed the measured or fitted one by 17 meV per atom on average, and by 48 in Cu–Au."}, "notes": ["The distances are means over each shared site's 6 nearest atoms in the structure that is given, and leave out any bond that the cell has formed since.", "The formation energy is relative to diamond Ge, hcp Ru and trigonal Te."], "caution": "Some of these results are doubtful; see the notes after them.", "structure": {"cell": {"a": 4.11, "c": 10.344}, "sites": [[{"Ge": 0.733, "Ru": 0.267}, "3a", 0, 0, 0], ["Te", "3a", 0, 0, 0.4801]], "relaxed_in": "r²SCAN+rVV10", "starting_structure": "one between the relaxed GeTe and RuTe, both begun in the structure of GeTe, which is a calculated one from the Materials Project"}, "values": {"mixing_energy_meV_per_atom": 3.4, "interaction_parameter_eV_per_shared_site": 0.034, "formation_energy_eV_per_atom": 0.064, "density_g_per_cm3": 6.87, "volume_Å3_per_atom": 25.12, "volume_above_vegards_law_percent": 0.2, "mean_lengths_of_the_given_structures_bonds_Å": {"Ge–Te": 3.09, "Ru–Te": 2.8}}, "ground_state": {"method": "r²SCAN+rVV10", "program": "our DFT code", "energy_above_hull_meV_per_atom": 261}, "repeats": [{"of": "a random alloy's supercell", "report": ["VASP and our DFT code each calculated the alloy's cell and its end members' again in r²SCAN+rVV10, with the atoms held. The cell had fewer k-points than for its values, whose error the two codes share.", "VASP's mixing energy is 0.5 meV per atom lower, and its forces on the cell differ by up to 0.03 eV/Å."], "run_times": {"this_calculation": ["Our DFT code, r²SCAN+rVV10 single point (60 atoms, 36 k-points): 7.3 min on 16 vCPUs (Intel Xeon).", "Our DFT code, r²SCAN+rVV10 single point (2 atoms, 5,400 k-points): 24 s on 4 vCPUs (Intel Xeon).", "Our DFT code, r²SCAN+rVV10 single point (2 atoms, 9×9×9 k-mesh): 7 s on 4 vCPUs (AMD EPYC)."]}}], "notes_on_the_results": {"notes": ["The cell didn't keep the structure that is given, since its atoms moved up to 1.8 Å from their sites and it was strained by 5%, so its values are those of a distorted form.", "The cell has no gap in r²SCAN+rVV10, so HSE06 wasn't run.", "RuTe keeps this space group, but differs much from GeTe in its atoms' places or its cell's shape, and the mixing energy and Vegard's law are taken from that form.", "By a learned potential, RuTe would distort in this structure and gain 161 meV per atom. Its energy and volume leave that out, while the alloy's cell was free to distort, so the mixing energy may be too low, and the departure from Vegard's law may be the distortion's.", "Among measured and predicted phases the hull is of GeTe (R-3m), RuTe2 (Pnnm) and Ge, and lies 258 meV per atom below those end members.", "The mixing energy takes the end members on their usual meshes, and would be 2.4 meV per atom with them on the cell's own k-points. In our tests on small cells of metals, the k-points left errors of up to 4 meV per atom in the mixing energy.", "Neither end member was found to have moments, and the cell was calculated without spin. Another cell, which was started with parallel spins on Ru, gave a mixing energy of 3.4 meV per atom, at x = 0.267.", "The structure is the supercell's average, in GeTe's symmetry, and the atoms lie up to 1.78 Å from its sites. A learned potential took the relaxation's first steps, and DFT finished it."]}, "run_times": {"this_property": ["Our DFT code, r²SCAN+rVV10 single point, 2 runs (2 atoms): 4 s (196 k-points, spin-polarised) and 5 s (6×6×6 k-mesh) on 4 vCPUs (Intel Xeon).", "Our DFT code, r²SCAN+rVV10 relaxation, 2 runs (2 atoms): 7 s (7×7×7 k-mesh, 8 steps) and 7 s (9×9×9 k-mesh, 6 steps) on 4 vCPUs (Intel Xeon 6975P-C).", "Our DFT code, r²SCAN+rVV10 single point with band energies, 3 runs (2 atoms, 432 k-points): from 7 s (bands at 11 k-points) to 11 s (bands at 249 k-points) on 4 vCPUs, summing to 26 s.", "Our DFT code, r²SCAN+rVV10+SOC single point with band energies (2 atoms, 6×6×6 k-mesh, bands at 10 k-points): 8 s on 4 vCPUs (Intel Xeon Platinum 8259CL).", "The learned potential PET-MAD, first guess at the structure, which DFT may not use (2 atoms): 12 s on 4 vCPUs (AMD EPYC).", "Our DFT code, r²SCAN+rVV10 single point, 14 runs: from 5 s (2 atoms, 245 k-points, spin-polarised) to 56 s (2 atoms, 2,400 k-points) on 4 vCPUs (Intel Xeon), summing to 3.3 min.", "Our DFT code, r²SCAN+rVV10 single point, 6 runs: from 4 s (4 atoms, 800 k-points, spin-polarised, light settings) to 4.0 min (60 atoms, 80 k-points) on 16 vCPUs, summing to 7.1 min.", "Our DFT code, r²SCAN+rVV10 relaxation, 8 runs: from 7 s (2 atoms, 2,560 k-points, spin-polarised, 2 steps) to 16 min (60 atoms, 36 k-points, spin-polarised, 5 steps) on 16 vCPUs, summing to 33 min.", "Our DFT code, r²SCAN+rVV10 relaxation, 4 runs (2 atoms): from 6 s (800 k-points, 2 steps) to 36 s (8×8×8 k-mesh, spin-polarised, 19 steps) on 4 vCPUs (Intel Xeon), summing to 90 s.", "Our DFT code, r²SCAN+rVV10 single point with band energies (2 atoms, 11×11×11 k-mesh, bands at 512 k-points): 10 s on 4 vCPUs (Intel Xeon).", "The learned potential PET-OMat, relaxations of the shaken end members, with the choice of their supercell (60 atoms): 69 s on 4 vCPUs (Intel Xeon).", "icet and the learned potential PET-OMat, search for a special quasirandom structure, and its relaxation to start DFT from (60 atoms): 77 s on 4 vCPUs (Intel Xeon).", "Our DFT code, r²SCAN+rVV10 relaxation, unconverged, 5 runs (60 atoms, 36 k-points): from 5.3 min (6 steps) to 11 min (7 steps) on 16 vCPUs, summing to 47 min.", "Our DFT code, r²SCAN+rVV10 relaxation, unconverged (60 atoms, 36 k-points, spin-polarised, 6 steps): 3.6 h on 16 vCPUs (Intel Xeon).", "Together these used 82 vCPU-hours.", "Of these, the runs added for a random alloy's supercell (methods run: r²SCAN+rVV10, a learned potential) used 82 vCPU-hours.", "A calculation may also rest on runs that weren't added for it.", "Its runs, timed or not, include those on its pure end members."]}}